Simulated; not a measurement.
{"formula": "ZnAlAsSe", "space_group": "R3m", "property": "Pockels effect", "method": {"name": "r²SCAN perturbation theory for χ⁽²⁾, the Raman tensors, the Born charges and the vibrations at Γ, in a clamped cell at 0 K and at low optical frequency", "program": "The DFT code, with our own scripts for combining those by Veithen, Gonze and Ghosez's formula", "known_error": "In our tests on ten bulk crystals with gaps over 1.5 eV in r²SCAN, a main entry was typically 16% from the measured one and 0.6 to 1.3 times it, but three or four times off against films of AlN and GaN, and other entries were rougher."}, "notes": ["r is in Voigt's notation, with x along a and z along c. Symmetry gives the entries that aren't listed, and all change sign in the inverted crystal.", "Each largest value is over all polarisations of the light and directions of the field. The field's sense, which isn't given, is the one that makes r positive, and its parts' signs follow that.", "A field E changes the refractive index n by −n³rE/2.", "The remaining notes are on the crystal's structure and ground state.", "The gap in r²SCAN is typically 20 to 30% too narrow, by our tests."], "values": {"largest_r_pm_per_V": 2.24, "largest_n3r_pm_per_V": 43.9, "largest_n3r_over_the_permittivity_along_the_field_pm_per_V": 4.41, "of_the_largest_r": {"light_polarised": "at θ = 68° from z and φ = −30° from x", "field": "at θ = 69° from z and φ = −30° from x", "electrons_part_pm_per_V": 2.32, "ions_part_pm_per_V": -0.09, "clamped_permittivity_along_the_field": 9.95, "vibrations_that_give_most": [{"frequency_cm-1": 366, "part_pm_per_V": -0.34, "kinetic_energy": "74% on Al and 26% on As"}, {"frequency_cm-1": 188, "part_pm_per_V": 0.25, "kinetic_energy": "50% on Se and 49% on Zn"}, {"frequency_cm-1": 189, "part_pm_per_V": 0.12, "kinetic_energy": "56% on Se, 32% on Zn and 11% on As"}]}, "r_pm_per_V": {"r33": -1.58, "r22": 1.41, "r51": 1.24, "r13": 1.22}, "electrons_parts_pm_per_V": {"r33": -2.13, "r22": 1.54, "r51": 1.25, "r13": 1.27}, "ions_parts_pm_per_V": {"r33": 0.55, "r22": -0.12, "r51": 0.0, "r13": -0.05}, "refractive_indices_for_light_polarised": {"across c": 2.694, "along c": 2.717}}, "structure": {"cell": {"a": 4.011, "c": 19.63}, "sites": [["Zn", "3a", 0, 0, 0], ["Al", "3a", 0, 0, 0.496], ["As", "3a", 0, 0, 0.1234], ["Se", "3a", 0, 0, 0.6205]], "relaxed_in": "r²SCAN", "starting_structure": "a calculated one, made by putting other elements into a structure from the Materials Project or the Crystallography Open Database and relaxing it with the learned potential PET-OMat"}, "ground_state": {"method": "r²SCAN", "program": "dft", "energy_above_hull_meV_per_atom": 1, "magnetic_order": "none"}, "notes_on_the_results": {"notes": ["The electrons' response keeps r²SCAN's own gap, which is about 2.0 eV on its k-mesh, though a mesh can miss the band edges. The cell is clamped, as above its acoustic resonances, so the part that a piezoelectric strain adds is left out.", "The product n³r is largest for about the same light and field as r.", "The ratio of n³r to the clamped permittivity along the field is largest for about the same light and field as r."]}, "run_times": {"this_property": ["r²SCAN DFPT Raman tensors and χ⁽²⁾ with their ground state (4 atoms, 6×6×6 k-mesh, 12×12×12 k-mesh for the field's response in a reduced basis): 8.7 min on 16 vCPUs (Intel Xeon).", "r²SCAN DFPT Γ-point phonons, permittivity and Born charges with their ground state (4 atoms, 196 k-points, 256-point k-mesh for the field's response in a reduced basis): 4.5 min on 4 vCPUs (Intel Xeon).", "Together these used 2.6 vCPU-hours."]}}